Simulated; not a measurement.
{"formula": "CsLiPuBr5", "space_group": "C2/c", "property": "relaxed structure and formation energy", "method": {"name": "r²SCAN+rVV10", "program": "dft", "known_error": "On compounds of Pa to Cm in our tests, with or without rVV10, it missed over 50 measured formation enthalpies by 0.07 to 0.08 eV per atom and 147 volumes by 2.2% on average."}, "notes": ["A learned potential took the relaxation's first steps, and DFT finished it. No distortion of lower symmetry was looked for, except any that an order of spins or orbitals brings, so the crystal may be unstable against one.", "The values with spin–orbit coupling rest on a further run, with no atom moved and the spins started along c. All the others leave it out. With Pa to Cm we haven't tested the coupling's effect on the formation energy against measurement, and it can differ much between functionals and between programs.", "The hull is built from a list of measured and predicted phases of these elements, in the same method. Most of those were relaxed by a learned potential and then loosely by DFT, which in a few left the potential's cell as it was.", "In our tests the cohesive energies of Th to Cm missed by up to 1 eV per atom.", "The density takes Pu's mass number as 244.", "A label such as Br1 counts that element's sites, in the structure's order.", "The formation energy is relative to bcc Cs, bcc Li, distorted δ-Pu (not its usual form, antiferromagnetic in r²SCAN+rVV10, unlike the real metal) and solid Br₂.", "Our list of phases has no other structure of this formula, so none was compared.", "A partly filled 5f shell has several states in r²SCAN, and a calculation can end in one that is up to 0.1 eV per atom above the lowest, with another gap and another ranking of the magnetic orders.", "The moments on plutonium are the spins alone, without the orbital moment, which opposes the spin and is usually as large or larger. The real moments on plutonium, and their order, may be quite different, or they may vanish. With five 5f electrons plutonium's real moment is about 1 μB at most, and with six it is zero, so a larger spin here doesn't mean a larger real moment.", "Plutonium has no stable isotope, so this crystal is radioactive.", "With spin–orbit coupling a gap in r²SCAN+rVV10 is usually too narrow, so it needn't be nearer the real one than the gap without.", "r²SCAN+rVV10 can choose the wrong magnetic order, or give one to a crystal that really has none."], "caution": "Some of these results are doubtful; see the notes after them.", "structure": {"cell": {"a": 9.26, "b": 12.861, "c": 10.528, "beta": 109.89}, "sites": [["Cs", "4e", 0, 0.3581, 0.25], ["Li", "4e", 0, 0.6904, 0.25], ["Pu", "4a", 0, 0, 0], ["Br", "4e", 0, 0.0867, 0.25], ["Br", "8f", 0.1075, 0.2024, 0.6035], ["Br", "8f", 0.193, 0.4218, 0.9396]], "relaxed_in": "r²SCAN+rVV10", "before_relaxation": {"source": "a calculated one from the Alexandria database", "space_group": "C2/c", "cell": {"a": 9.762, "b": 13.127, "c": 10.936, "beta": 113.57}, "sites": [["Cs", "4e", 0, 0.3434, 0.25], ["Li", "4e", 0, 0.6944, 0.25], ["Pu", "4a", 0, 0, 0], ["Br", "4e", 0, 0.0682, 0.25], ["Br", "8f", 0.0964, 0.2025, 0.6], ["Br", "8f", 0.1981, 0.4283, 0.9175]]}}, "values": {"formation_energy_eV_per_atom": -1.891, "energy_above_hull_meV_per_atom": 61, "cohesive_energy_eV_per_atom": 3.58, "band_gap_eV": 0.94, "gap_is_direct": true, "least_direct_gap_eV": 0.94, "density_g_per_cm3": 4.41, "volume_Å3_per_atom": 36.84, "magnetic_order": "ferromagnetic", "kind_of_order_is_decided_in_this_method": false, "net_moment_μB_per_formula_unit": 5.0, "formation_energy_with_spin_orbit_eV_per_atom": -1.876, "band_gap_with_spin_orbit_eV": 0.83, "dimensions_of_bonding": 3, "is_polar": false, "nearest_neighbours_Å": {"Li–Br": 2.51, "Pu–Br": 2.86, "Cs–Br": 3.49}, "neighbours": {"Cs": "9 Br (5 at 3.49 to 3.57 and 4 at 4.04 to 4.30 Å) and 1 Li at 4.27 Å", "Li": "4 Br (2 at 2.51 and 2 at 2.61 Å) [LiBr₄ tetrahedron, angles 98 to 117°]", "Pu": "6 Br (2 at 2.86, 2 at 2.87 and 2 at 2.88 Å) [PuBr₆ octahedron, angles 84 to 96°]", "Br1": "2 Pu at 2.86 Å (134° apart) and 1 Cs at 3.49 Å", "Br2": "1 Li at 2.51 Å, 1 Pu at 2.87 Å and 2 Cs at 3.52 and 4.04 Å", "Br3": "1 Li at 2.61 Å, 1 Pu at 2.88 Å and 2 Cs at 3.57 and 4.30 Å"}, "lowest_mixture_of_other_formulas": [{"formula": "CsPu2Br7", "space_group": "Pnma", "share_of_atoms": 0.417, "formation_energy_eV_per_atom": -1.999, "structure_is_by_analogy": true}, {"formula": "Cs2LiPuBr6", "space_group": "Fm-3m", "share_of_atoms": 0.417, "formation_energy_eV_per_atom": -1.993, "structure_is_by_analogy": true}, {"formula": "LiBr", "space_group": "Fm-3m", "share_of_atoms": 0.167, "formation_energy_eV_per_atom": -1.736, "structure_is_from": "the Materials Project"}], "energy_above_that_mixture_meV_per_atom": 61}, "notes_on_the_results": {"notes": ["Through its 4 Br, Li shares corners with 4 Pu. Through its 6 Br, Pu shares corners with 4 Li and 2 Pu (Pu–Br–Pu 134°). That count leaves out Cs.", "The magnetic order is undecided, since the lowest states are too close to rank with confidence.", "The band gap is direct, at the zone-boundary point k = (0, 1, 0). Both edges of the gap belong to the majority spin. The valence bands are as high at Γ, to within 0.01 eV. r²SCAN puts the filled 5f levels of plutonium too high and the empty ones too low, so the real gap may be much wider than r²SCAN's, as it was by 1.5 to 2 eV in our tests of three dioxides. Here k is in the reciprocal axes of the conventional cell.", "A run with spin–orbit coupling can settle in several states, so it was started both afresh and from the saved density of a run without the coupling. The two ended 5 meV per Pu atom apart, which is too close to rank. The values with the coupling are those of the start from the density, and the fresh start had a gap of 0.72 eV. These starts can't rule out a still lower state. Each run that read the density was on the DFT code, and its time includes a repeat of the run that saved it."]}, "run_times": {"relaxation_and_ground_state": ["The learned potential PET-OMat, first guess at the structure, which DFT may not use (16 atoms): 7 s on 4 vCPUs (AMD EPYC).", "r²SCAN+rVV10 single point, 12 runs (spin-polarised): from 17 s (16 atoms, 24 k-points, light settings) to 2.6 min (16 atoms, 96 k-points) on 16 vCPUs, summing to 11 min.", "r²SCAN+rVV10 relaxation, 7 runs (spin-polarised): from 2.0 min (16 atoms, 45 k-points, 2 steps) to 16 min (32 atoms, 48 k-points, 2 steps) on 16 vCPUs, summing to 57 min.", "r²SCAN+rVV10 single point with band energies, 3 runs (16 atoms, spin-polarised): from 63 s (24 k-points, bands at 17 k-points) to 3.8 min (96 k-points, bands at 108 k-points) on 16 vCPUs, summing to 8.3 min.", "r²SCAN+rVV10+SOC single point with band energies, 2 runs (16 atoms, 24 k-points): 8.4 min (bands at 17 k-points) and 24 min (with a search for the band edges over many further k-points) on 16 vCPUs (Intel Xeon).", "r²SCAN+rVV10+SOC single point with band energies, 2 runs (16 atoms, 24 k-points): 16 min (bands at 17 k-points) and 2.0 h (with a search for the band edges over many further k-points) on 4 vCPUs (Intel Xeon).", "Together these used 38 vCPU-hours."]}}